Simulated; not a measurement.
{"formula": "HoCuPb", "space_group": "P6_3mc", "property": "band gap", "method": {"name": "HSE06, without phonons or spin–orbit coupling", "program": "our DFT code", "known_error": "In our tests HSE06 closed several narrow gaps, of up to 0.3 eV, and an optical one of 0.75 eV. A zero can also be false where the real crystal has a lower symmetry."}, "notes": ["The remaining notes are on the crystal's structure and ground state.", "A real form can lie above another if it is made at high pressure or temperature. DFT can also misrank two forms, as r²SCAN puts rutile above anatase, and hcp Co above bcc.", "Ho is calculated as trivalent, with its 4f electrons held in the core, so their moment and levels are left out. Its PAW file is pslibrary's, regenerated with an added f projector that was set by agreement with VASP.", "The ground state's values with spin–orbit coupling are our DFT code's without it, plus the changes that VASP finds in r²SCAN, since our DFT code can't add it with our PAW files that hold 4f electrons in the core."], "values": {"band_gap_eV": 0.0}, "structure": {"cell": {"a": 4.555, "c": 7.335}, "sites": [["Ho", "2a", 0, 0, 0], ["Cu", "2b", "1/3", "2/3", 0.1677], ["Pb", "2b", "1/3", "2/3", 0.7696]], "relaxed_in": "r²SCAN", "starting_structure": "a calculated one from the Materials Project"}, "ground_state": {"method": "r²SCAN", "program": "our DFT code", "energy_above_hull_meV_per_atom": 28, "band_gap_eV": 0.0, "band_gap_with_spin_orbit_eV": 0.0, "magnetic_order_without_4f_moments": "none"}, "notes_on_the_results": {"notes": ["The remaining notes are on the crystal's structure and ground state.", "The crystal lies 28 meV per atom above another structure of this formula, one built by analogy with a form of HoAuPb, in space group F-43m."]}, "run_times": {"this_property": ["Our DFT code, HSE06 single point with band energies (6 atoms, 144 k-points, bands at 1 k-point): 44 s on 16 vCPUs (AMD EPYC)."]}}